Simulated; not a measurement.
{"formula": "CeMoO4Cl", "space_group": "Pc", "property": "a calculation that gave no result", "of": "relaxed structure and ground state", "method": {"name": "vdW-DF2", "program": "VASP 6.6.1", "in_general": "The crystal is relaxed with density functional theory in VASP, a plane-wave PAW code, using vdW-DF2, a nonlocal van der Waals functional, with spin. DFT starts from a learned potential's guess (PET-MAD or PET-OMat) where that lies near the starting structure, and from the starting structure too where the guess goes far. A few collinear magnetic orders are tried wherever a moment survives, and the relaxation keeps the starting symmetry unless such an order lowers it. All this is at 0 K, for perfectly ordered crystals, without zero-point energy, spin–orbit coupling or a Hubbard U. VASP gives the energies, forces and stresses, and our own optimiser moves the atoms and the cell, with the stress corrected for the finite cutoff."}, "notes": ["Its times may leave out other runs that it had begun."], "structure": {"relaxed_in": null, "starting_structure": "a measured one from the Crystallography Open Database", "before_relaxation": {"space_group": "Pc", "cell": {"a": 9.551, "b": 5.793, "c": 7.95, "beta": 90.01}, "sites": [["Ce", "2a", 0, 0.0497, 0], ["Ce", "2a", 0.414, 0.4504, 0.2494], ["Mo", "2a", 0.5642, 0.002, 0.0349], ["Mo", "2a", 0.8492, 0.4941, 0.7833], ["O", "2a", 0.4694, 0.2714, 0.5238], ["O", "2a", 0.4751, 0.2634, 0.9682], ["O", "2a", 0.5465, 0.0702, 0.2514], ["O", "2a", 0.6711, 0.4984, 0.2404], ["O", "2a", 0.7446, 0.0269, 0.5009], ["O", "2a", 0.8568, 0.4391, 0.0015], ["O", "2a", 0.9351, 0.2304, 0.2746], ["O", "2a", 0.9403, 0.239, 0.7199], ["Cl", "2a", 0.1822, 0.4896, 0.9986], ["Cl", "2a", 0.2301, 0.0092, 0.2474]]}}, "notes_on_the_results": {"notes": ["The electrons settled in another state when the bands were calculated."]}, "run_times": {"this_calculation": ["The learned potential PET-MAD, first guess at the structure, which DFT may not use (28 atoms): 16 s on 4 vCPUs (AMD EPYC).", "VASP, vdW-DF2 single point, 20 runs: from 9.2 min (28 atoms, 12 k-points, spin-polarised, light settings) to 3.2 h (28 atoms, 100 k-points, spin-polarised) on 32 vCPUs, summing to 25 h.", "The learned potential PET-OMat, finite-difference Hessian to precondition DFT's relaxation, 4 runs (28 atoms): 12 to 17 s each on 4 vCPUs, summing to 57 s.", "VASP, vdW-DF2 relaxation, unfinished (28 atoms, 48 k-points, spin-polarised): 10 h on 32 vCPUs (AMD EPYC).", "VASP, vdW-DF2 relaxation, 3 runs (28 atoms, spin-polarised): from 2.8 h (48 k-points, 3 steps) to 9.2 h (48 k-points, 6 steps) on 32 vCPUs (AMD EPYC), summing to 19 h.", "VASP, vdW-DF2 single point with band energies, 2 runs (28 atoms, 100 k-points, spin-polarised): 55 min (bands at 102 k-points) and 81 min (bands at 101 k-points) on 32 vCPUs (AMD EPYC).", "Together these used 1803 vCPU-hours."]}}